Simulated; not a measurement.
{"step": "Al(CH3)2Cl* → Al(CH3)2* + Cl*", "covered_by": "PF3*, 3 in the cell, or 2.9 a nm²", "face": "IrAl(110)", "about": "Part of a network of reactions for the thermal atomic layer deposition of IrAl on itself. The slab was cut from the crystal at rev-vdW-DF2's lattice (a = 3.006 Å), and is 6.5 Å thick, with its lowest 50% of atoms held and Al and Ir outermost. In rev-vdW-DF2 it had the lowest surface energy, by only 1 to 3%, of 8 endings of 5 low-index faces that aren't polar, each in its smallest cell, at chemical potentials midway between those of the film's equilibria with its two neighbouring solids. In rev-vdW-DF2's tests of this slab with Cl, CO and an adatom, a finer k-mesh than the energies' moved an energy of adsorption by up to 0.04 eV (2.2%), a wider cell (where the site was the same) by 0.02 eV (1.0%), and more held layers by 0.08 eV (4.1%), where the percentages are of those energies' mean size.", "method": "Plane-wave PAW DFT in our DFT code. rev-vdW-DF2 made the structures and vibrations, from starts that learned potentials proposed, and r²SCAN+rVV10, optB88-vdW and RPBE are single points on those structures. optB88-vdW is close kin to rev-vdW-DF2, so their agreement shows little. RPBE has no dispersion, so it binds large fragments too weakly, to the slab and to each other. A star marks what is adsorbed. Energies are electronic, with no zero-point energy unless they say so. PET-MAD ran with D3 dispersion. The slab is Al32Ir32, with its lowest 32 atoms held, in a cell of 1.02 nm² by 25 Å, with a dipole correction. Its k-mesh is 2×2 shifted for structures and 3×3 for energies, which are extrapolated from a Gaussian smearing of 0.2 eV. Each energy had a search for lower electronic states. rev-vdW-DF2's also tested for a magnet, and the other methods have spin only where it found one. In a bond or a structure the slab's atoms are marked (s) and the layer's (l), and z is from the slab's highest atom under the layer alone. Atoms count as bonded within 1.22 times the sum of their covalent radii plus 0.1 Å, and hollows of different stacking aren't told apart. Wavenumbers are with the slab held still, so by the reduced mass the stretch of a bond to one of its atoms is too low, by up to about half where that atom is much the lighter. The layer is held still too, so the stretch of a heavy atom's bond to one of its light atoms can be several times too low. The layer's copies are spectators, and whatever the equation names is added to them. Every structure has that same count, which stay whole on the slab but are arranged anew, and its energy is taken against the layer alone, as its own search arranged it, which needn't be the lowest way. What is added can squeeze the spectators into the rest of a small cell, which can cost more than on a wide face at this coverage. Only a metal atom that is added, bare or in a complex, may bond to spectators, and not if one of its ligands is their like. Any other bond to one counts as another species, and so as another step. Whether such a layer would form, or last at a process's temperature, isn't tested here. Each reactant and product is at its lowest found, in a cell of its own with the whole layer. But Al(CH3)2Cl* was sought by landing the free molecule, so a lower form may lie behind a barrier. A path may pass through such a form, and the values still count from the given one.", "the_layer_alone_in_rev-vdW-DF2": {"copies_by_their_bonds": {"P to 1 Ir": 3}}, "search": "The learned potential PET-MAD began 18 scans and 40 guesses with the bonds half made, tried tops in 64 further arrangements of the spectators, and refined the lowest. DFT tried 3 of its lowest paths, and a lower one may exist. Moves between sites, of the spectators too, are taken to be faster than the step.", "known_errors": ["Against 15 barriers of small molecules on Ru, Rh, Ir and NiAl, derived from measurements (three are those of functionals that match molecular beams, one of them RPBE), the mean absolute error was 0.41 eV (46% of the mean size) in rev-vdW-DF2, 0.50 (55%) in r²SCAN+rVV10, 0.35 (39%) in optB88-vdW and 0.16 (18%) in RPBE. On average rev-vdW-DF2 put the 7 from the gas 0.56 eV (77%) too low, the 5 splittings on the surface 0.29 eV (31%) too low and the 3 recombinations 0.28 eV (22%) too high. In rev-vdW-DF2, 29 differences between them of over 0.2 eV (0.87 on average) were 58% off, and 86% had the right sign. So rev-vdW-DF2 missed our pass mark (0.2 eV and 25%, with differences under 50% off and 85% right in sign). RPBE met it. Trends between faces are barely tested. No measured case had a halogen, a precursor or a large ligand, or was on Mo or a silicide.", "In all 26 whole reactions that were checked against tabulated enthalpies (of metal halides, carbonyls and RuO₄), all four methods put the way from the gaseous precursor to the film too far uphill, by a mean 1.6 to 1.9 eV a molecule (47% to 57% of the mean size). Their spread doesn't show this error, and how it's shared among the steps is unknown.", "That check is of clean faces. Among spectators only two values were checked, water's binding among O on Ru and CO's barrier to burning among O on Rh (with 0.44 of a layer, against the measured 0.5), and the mean absolute error was 0.18 eV (20% of the mean size) in rev-vdW-DF2, 0.33 (37%) in r²SCAN+rVV10, 0.18 (21%) in optB88-vdW and 0.27 (30%) in RPBE. These are too few for a pass.", "A lower arrangement may exist. A fragment that is no step's reactant has seldom had such a start.", "Of 161 random states and tops on covered faces, a search twice as long from another seed found one lower by over 0.1 eV for 29 (18%), by 1.12 eV at most, and only a higher one for 25. It found one for 1 of the 2 that had none.", "In 14 random cases with no spin in the narrower cells, VASP's r²SCAN+rVV10 gave the saddles' heights over their two ends within 0.008 eV of this program's on average (1.0% of their mean size), and 0.04 eV at worst."], "outcome": "In DFT a rough band between a minimum of the reactants and one of the products showed no saddle above both, so the top is the highest minimum on it.", "top_above_the_reactants_eV": {"covered": {"rev-vdW-DF2": 0.42, "r²SCAN+rVV10": 0.47, "optB88-vdW": 0.38, "RPBE": 0.35, "range": "0.12 eV, 30% of their mean size (0.09 eV without RPBE)"}, "clean": {"r²SCAN+rVV10": 0.5, "optB88-vdW": 0.56, "RPBE": 0.47}}, "top_above_the_free_molecule_eV": {"covered": {"rev-vdW-DF2": -1.24, "r²SCAN+rVV10": -1.55, "optB88-vdW": -1.28, "RPBE": 0.33, "range": "1.88 eV, 171% of their mean size (0.31 eV without RPBE)", "signs": "differ, but only by RPBE's"}, "clean": {"r²SCAN+rVV10": -1.7, "optB88-vdW": -1.31, "RPBE": -0.4}}, "rise_of_the_top_from_the_clean_face_eV": {"r²SCAN+rVV10": 0.15, "optB88-vdW": 0.03, "RPBE": 0.72, "signs": "too near zero to tell"}, "entrance": "PET-MAD pressed the molecule through the layer onto the slab and lifted it off in several ways, and DFT relaxed only the highest point of the lowest one or two, with the height of its centre held and springs that keep its bonds from stretching far, which can raise it. A point whose layer then moved by over 0.8 Å is passed over, so the easiest way in may be lower. It lay 4.8 Å from the slab, and at -0.22 eV against the free molecule in rev-vdW-DF2. So no clear barrier over the gas was seen, but the potential may hide one further in.", "rates": {"about": "By transition-state theory, at kT/h over the highest in free energy of the top and the two sides, with no tunnelling, diffusion or count of equivalent paths. Where two fragments meet, a constant is per site, and is to be multiplied by both coverages. The adsorbate's atoms vibrate harmonically on a rigid slab, with imaginary modes and those under 50 cm⁻¹ raised to that, which understates the entropy of what is loosely bound. They leave out the layer's own vibrations and the entropy of its arrangements. The products apart have no energy here, so no rise to them is counted.", "°C": [200, 300, 400], "forward": {"rev-vdW-DF2_zero_point_change_to_the_top_eV": -0.03, "rev-vdW-DF2_prefactor_over_the_top_at_300_°C_per_s": "2.3e+13", "log10_rate_constant_per_s": {"rev-vdW-DF2": [9.2, 10.0, 10.6], "r²SCAN+rVV10": [8.6, 9.5, 10.2], "optB88-vdW": [9.6, 10.3, 10.9], "RPBE": [9.9, 10.6, 11.1], "range": [1.3, 1.1, 0.9], "range_without_RPBE": [1.0, 0.8, 0.7]}}, "from_the_gas": {"about": "Of an ideal gas that is trapped at every collision, and then either leaves or takes this step, on 15 sites a nm². It assumes a free way to where the path begins, which may be a ready hole in the layer, so the real chance may be orders of magnitude lower.", "collisions_per_site_and_s_at_10_Pa": [8400.0, 7600.0, 7000.0], "log10_chance_per_collision_if_the_way_in_is_free": {"rev-vdW-DF2": [0.0, 0.0, 0.0], "r²SCAN+rVV10": [0.0, 0.0, 0.0], "optB88-vdW": [0.0, 0.0, 0.0], "RPBE": [-9.6, -8.7, -8.0], "range": [9.6, 8.7, 8.0], "range_without_RPBE": [0.0, 0.0, 0.0]}}}, "in_rev-vdW-DF2": {"apart": {"Al(CH3)2Cl*": "Al to 2 Al and 2 Ir; C to 1 Ir; Cl to 1 Al", "Al(CH3)2*": "Al to 2 Al and 2 Ir; C to 1 Ir"}, "along_the_path": {"before": {"eV_against_the_top_on_the_structures_mesh": -0.18, "parting_Al1–Cl10_Å": 2.42, "bonded": "Al to 1 Ir; Cl to 1 Ir"}, "top": {"eV_against_the_top_on_the_structures_mesh": 0.0, "parting_Al1–Cl10_Å": 3.85, "bonded": "Al to 2 Al and 2 Ir; Cl to 1 Al and 1 Ir"}, "after": {"eV_against_the_top_on_the_structures_mesh": 0.0, "parting_Al1–Cl10_Å": 3.85, "bonded": "Al to 2 Al and 2 Ir; Cl to 1 Al and 1 Ir"}}, "at_the_top": {"bonds_to_the_slab_Å": {"Al1–Ir(s)": [2.6, 2.8], "Al1–Al(s)": [2.98, 3.0], "Cl10–Ir(s)": [2.47], "Cl10–Al(s)": [2.48]}, "own_bonds_Å": {"Al1–C2": 1.98, "Al1–C6": 1.98}, "bader_charge_e": 0.06, "bader_charges_e": {"Al1": 2.09, "C2": -0.71, "C6": -0.72, "Cl10": -0.61}, "work_function_eV": {"the_layer_alone": 5.23, "with_it": 5.25}, "wavenumbers_cm-1": "54 83 103 123 135 136 151 174 212 232 245 278 545 566 579 609 646 699 1164 1175 1384 1393 1396 1410 2916 2918 2987 2990 3016 3020", "to_the_nearest_spectators_Å": ["H7–F(l) 2.36", "Cl10–P(l) 3.43", "Cl10–P(l) 3.65"], "structure_Å": "Al1 0.00 0.00 2.04; C2 1.48 -0.61 3.21; H3 1.09 -1.25 4.02; H4 2.36 -1.09 2.77; H5 1.84 0.33 3.68; C6 -1.31 0.96 3.18; H7 -2.00 1.66 2.70; H8 -1.90 0.25 3.79; H9 -0.70 1.56 3.87; Cl10 1.36 3.60 1.99; Al(s) 1.60 -1.44 -0.04; Al(s) -1.90 1.05 0.00; Ir(s) 0.68 0.97 -0.26; Ir(s) -0.99 -1.37 -0.19; Al(s) -0.17 3.39 0.06; Ir(s) 2.50 3.37 -0.20; F(l) -4.27 2.19 3.03; P(l) -1.32 5.73 2.15; P(l) 4.11 6.00 2.19"}}, "notes": ["On the clean face, the Al–Cl distance is already 3.08 Å in the minimum before the saddle, which is past what counts as a bond."], "doubts": ["Some of these results are doubtful; see the notes after them."], "notes_on_the_results": {"doubts": ["Al(CH3)2Cl* is 0.19 eV higher in rev-vdW-DF2 in the lowest pose found with no bond past the usual limit.", "On PET-MAD 6 of 56 starts of Al(CH3)2Cl* broke up, so it may split where it reaches the slab, as most of those starts put it in a ready hole in the layer. Its state is only the lowest that stayed whole.", "Al(CH3)2* is 0.16 eV higher in rev-vdW-DF2 in the lowest pose found with no bond past the usual limit."]}, "run_times": ["a search for a fragment's layers with the learned potential PET-MAD (96 atoms): 1,671 s on 16 vCPUs (AMD EPYC).", "anneals by molecular dynamics, and relaxations with a learned potential, and not DFT (76 atoms): 103 s on one shared H100.", "relaxations with a learned potential, and not DFT (76 atoms): 1 s on one shared H100.", "rev-vdW-DF2 relaxation of a slab in our DFT code, 5 runs (76 atoms): 43 to 188 s each on 16 vCPUs (AMD EPYC, Intel Xeon).", "rev-vdW-DF2 single point on a slab in our DFT code, with a search for lower electronic states, 4 runs (76 to 86 atoms): 69 to 295 s each on 16 vCPUs (AMD EPYC, Intel Xeon).", "a search for a fragment's poses with the learned potential PET-MAD (74 atoms): 494 s on 16 vCPUs (AMD EPYC).", "a search for a step's saddles with the learned potential PET-MAD, 2 runs (74 to 86 atoms): 593 to 748 s each on 16 vCPUs (AMD EPYC, Intel Xeon).", "a search for a fragment's poses among spectators with the learned potential PET-MAD (86 atoms): 521 s on 16 vCPUs (Intel Xeon).", "rev-vdW-DF2 search for a saddle and its ends in our DFT code, with the learned potential PET-MAD choosing the steps (86 atoms): 1,445 s on 16 vCPUs (Intel Xeon).", "r²SCAN+rVV10 single point on a slab in our DFT code, with a search for lower electronic states, 2 runs (76 to 86 atoms): 277 to 322 s each on 16 vCPUs (Intel Xeon).", "optB88-vdW single point on a slab in our DFT code, with a search for lower electronic states, 2 runs (76 to 86 atoms): 57 to 89 s each on 16 vCPUs (Intel Xeon).", "RPBE single point on a slab in our DFT code, with a search for lower electronic states, 2 runs (76 to 86 atoms): 50 to 72 s each on 16 vCPUs (Intel Xeon).", "rev-vdW-DF2 force constants of an adsorbate by finite differences in our DFT code, 2 runs (86 atoms): 318 to 902 s each on 16 vCPUs (AMD EPYC, Intel Xeon)."]}